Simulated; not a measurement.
{"formula": "Sc3Nb3Ru10B4", "space_group": "Amm2", "property": "plasma frequency and Fermi velocity", "method": {"name": "r²SCAN", "program": "The DFT code and BoltzTraP2 26.3.1", "known_error": "In our tests on 28 metals, its plasma frequencies missed the measured ones by 13% in the median and were mostly too high, most of all in the magnets Fe and FeSn, at 1.7 and 2.6 times the measured."}, "notes": ["BoltzTraP2 interpolated the bands from 855 irreducible k-points. The sums over the Fermi surface are at 300 K, without spin–orbit coupling. The plasma frequency is Drude's, unscreened. All electrons are taken to have one mean free path λ, which isn't calculated. Correlations that make electrons heavier are left out."], "values": {"plasma_frequency_eV": 3.33, "rms_fermi_velocity_1e5_m_per_s": 3.02, "resistivity_times_mean_free_path_1e-16_ohm_m2": 14.9, "lowest_plasma_frequency_eV": 2.5, "highest_plasma_frequency_eV": 4.49, "resistivity_times_mean_free_path_along_best_axis_1e-16_ohm_m2": 8.55, "resistivity_times_mean_free_path_along_worst_axis_1e-16_ohm_m2": 24.1}, "structure": {"cell": {"a": 3.057, "b": 13.283, "c": 13.306}, "sites": [["Sc", "2a", 0, 0, 0], ["Sc", "4d", 0, 0.1743, 0.3244], ["Nb", "2a", 0, 0, 0.6507], ["Nb", "4d", 0, 0.2476, 0.0734], ["Ru", "2b", 0.5, 0, 0.3272], ["Ru", "2b", 0.5, 0, 0.8197], ["Ru", "4e", 0.5, 0.1028, 0.5082], ["Ru", "4e", 0.5, 0.1056, 0.1485], ["Ru", "4e", 0.5, 0.1734, 0.7157], ["Ru", "4e", 0.5, 0.1767, 0.9288], ["B", "2a", 0, 0, 0.2047], ["B", "2a", 0, 0, 0.4458], ["B", "4d", 0, 0.1226, 0.8237]], "relaxed_in": "r²SCAN", "starting_structure": "a calculated one from the Materials Project"}, "ground_state": {"method": "r²SCAN", "program": "dft", "energy_above_hull_meV_per_atom": 4, "magnetic_order": "none"}, "notes_on_the_results": {"notes": ["The plasma frequency is 4.49 eV along a, 2.61 along b and 2.50 along c, with a root mean square of 3.33. On their own k-mesh, these sums have 0.63 states per eV and atom at the Fermi level.", "The resistivity times λ is 8.55 × 10⁻¹⁶ Ω m² along a, 23.2 along b and 24.1 along c, with a harmonic mean of 14.9."]}, "run_times": {"this_property": ["r²SCAN single point with band energies, 8 runs (20 atoms, 162 k-points): from 23 s (bands at 60 k-points) to 90 s (bands at 320 k-points) on 16 vCPUs (AMD EPYC), summing to 7.5 min.", "BoltzTraP2, band interpolation and Boltzmann transport, 4 runs (20 atoms, 11 bands): from 3 s (139 irreducible k-points) to 7 s (855 irreducible k-points) on 4 vCPUs, summing to 17 s.", "Together these used 2.0 vCPU-hours."]}}